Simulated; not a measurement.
{"formula": "Ag2PdO2", "space_group": "Immm", "property": "relaxed structure and ground state", "method": {"name": "BEEF-vdW", "program": "VASP 6.6.1", "in_general": "The crystal is relaxed with density functional theory in VASP, a plane-wave PAW code, using BEEF-vdW, a nonlocal van der Waals functional that was trained on molecules, solids and surfaces, with spin. DFT starts from a learned potential's guess (PET-MAD or PET-OMat) where that lies near the starting structure, and from the starting structure too where the guess goes far. A few collinear magnetic orders are tried wherever a moment survives, and the relaxation keeps the starting symmetry unless such an order lowers it. All this is at 0 K, for perfectly ordered crystals, without zero-point energy, spin–orbit coupling or a Hubbard U. VASP gives the energies, forces and stresses, and our own optimiser moves the atoms and the cell, with the stress corrected for the finite cutoff."}, "structure": {"cell": {"a": 3.078, "b": 4.639, "c": 10.275}, "sites": [["Ag", "4i", 0, 0, 0.3576], ["Pd", "2a", 0, 0, 0], ["O", "4j", 0.5, 0, 0.136]], "relaxed_in": "BEEF-vdW", "starting_structure": "a measured one from the Crystallography Open Database", "before_relaxation": {"space_group": "Immm", "cell": {"a": 3.008, "b": 4.555, "c": 9.898}, "sites": [["Ag", "4i", 0, 0, 0.3576], ["Pd", "2a", 0, 0, 0], ["O", "4j", 0.5, 0, 0.1373]]}}, "values": {"volume_Å3_per_atom": 14.67, "density_g_per_cm3": 8.02, "formation_energy_eV_per_atom": -0.218, "band_gap_eV": 0.0, "magnetic_order": "none"}, "measured": ["Measured at an unlisted temperature: a = 3.008 Å, b = 4.555 Å and c = 9.898 Å (Schreyer and Jansen, Solid State Sciences, 2001; COD 1509691). The relaxed volume is 8.2% larger. In the measured cell, the relaxed fractional coordinates put every atom within 0.02 Å of its measured place."], "notes_on_the_results": {"notes": ["Relaxed Ag₂PdO₂: space group Immm, 5 atoms in the primitive cell, 14.67 Å³ per atom, 8.02 g/cm³", "Neighbours: Ag has 4 O (2 at 2.32 and 2 at 2.75 Å, the nearest two 177° apart) and 3 Ag (1 at 2.93 and 2 at 3.08 Å) [AgO₄, with angles of 68, 91 and 177°]. Pd has 4 O at 2.08 Å and 2 Pd at 3.08 Å [PdO₄ square, angles 84 to 96°]. O has 2 Pd at 2.08 Å (96° apart) and 4 Ag (2 at 2.32 and 2 at 2.75 Å). The shortest Ag–Pd distance is 3.14 Å.", "The strongest bonds, judged by their lengths, form layers, but the longer bonds between those, of which the shortest is Ag–O at 2.75 Å, add up to enough for the network to count as three-dimensional.", "Formation energy: −0.218 eV per atom, from fcc Ag (space group Fm-3m), fcc Pd (space group Fm-3m, ferromagnetic in BEEF-vdW, unlike the real metal) and O₂ molecules.", "Magnetism: no moments. No lower state came from starting with parallel spins.", "Band gap (BEEF-vdW): none, or under 0.05 eV, as the valence and conduction bands touch or nearly do. They are at most 0.01 eV apart, and the search goes no further. The density of states at the Fermi level, averaged over about 0.1 eV, is 0.03 per eV per atom."]}, "run_times": {"this_calculation": ["VASP, BEEF-vdW single point, 3 runs (5 atoms, light settings): from 30 s (64 k-points, spin-polarised) to 87 s (320 k-points, spin-polarised) on 16 vCPUs, summing to 2.5 min.", "The learned potential PET-OMat, finite-difference Hessian to precondition DFT's relaxation, 2 runs (5 atoms): 8 to 10 s each on 4 vCPUs (AMD EPYC).", "VASP, BEEF-vdW relaxation, 2 runs (5 atoms): 2.5 min (320 k-points, 4 steps) and 2.8 min (648 k-points, 3 steps) on 16 vCPUs.", "VASP, BEEF-vdW single point with band energies (5 atoms, 648 k-points, bands at 1,157 k-points): 5.8 min on 16 vCPUs (AMD EPYC).", "Together these used 3.6 vCPU-hours."]}}